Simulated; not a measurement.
{"formula": "Y2RuRhZn", "space_group": "Imm2", "property": "relaxed structure and formation energy", "method": {"name": "r²SCAN", "program": "dft", "known_error": "On alloys and other crystals with few anions or none in our tests, it missed measured formation enthalpies by 0.05 eV per atom and volumes by 1.5% on average. Its competing phases and elements may have used one too. Put on one zero, their energies agreed within 0.13 meV per atom in nine of ten, but about one magnetic run in fifty ended in another state."}, "notes": ["A learned potential took the relaxation's first steps, and DFT finished it. No distortion of lower symmetry was looked for, except any that an order of spins or orbitals brings, so the crystal may be unstable against one.", "The hull is built from a list of measured and predicted phases of these elements, in the same method. Most of those were relaxed by a learned potential and then loosely by DFT, which in a few left the potential's cell as it was.", "In our tests the cohesive energies of 22 transition metals missed by 0.4 eV per atom on average, and a compound carries its elements' errors in proportion.", "The states at the Fermi level are averaged over about 0.1 eV.", "The formation energy is relative to hcp Y (ferromagnetic in r²SCAN, unlike the real metal; the moments lower that metal by about 40 meV per Y atom), hcp Ru, fcc Rh and hcp Zn.", "Our list of phases has no other structure of this formula, so none was compared."], "values": {"formation_energy_eV_per_atom": -0.58, "energy_above_hull_meV_per_atom": 12, "cohesive_energy_eV_per_atom": 4.87, "band_gap_eV": 0.0, "states_at_fermi_level_per_eV_per_atom": 0.51, "unenhanced_sommerfeld_coefficient_mJ_per_K2_per_mol_of_atoms": 1.2, "density_g_per_cm3": 7.53, "volume_Å3_per_atom": 19.73, "magnetic_order": "none", "dimensions_of_bonding": 3, "is_polar": true, "nearest_neighbours_Å": {"Ru–Zn": 2.58, "Rh–Zn": 2.62, "Y–Rh": 2.87}, "neighbours": {"Y": "3 Rh (1 at 2.87 and 2 at 2.99 Å), 3 Ru (1 at 2.89 and 2 at 2.98 Å), 4 Zn (2 at 3.17, 1 at 3.33 and 1 at 3.42 Å) and 5 Y (1 at 3.40 and 4 at 3.64 Å)", "Ru": "2 Zn at 2.58 Å, 2 Rh at 2.65 and 3.18 Å and 6 Y (2 at 2.89 and 4 at 2.98 Å)", "Rh": "2 Zn at 2.62 Å, 2 Ru at 2.65 and 3.18 Å and 6 Y (2 at 2.87 and 4 at 2.99 Å)", "Zn": "2 Ru at 2.58 Å, 2 Rh at 2.62 Å and 8 Y (4 at 3.17, 2 at 3.33 and 2 at 3.42 Å) [distorted icosahedron]"}, "lowest_mixture_of_other_formulas": [{"formula": "Y2Rh2Zn", "space_group": "Immm", "share_of_atoms": 0.5, "formation_energy_eV_per_atom": -0.816, "structure_is_from": "OQMD"}, {"formula": "Y2RuZn", "space_group": "P4/mmm", "share_of_atoms": 0.222, "formation_energy_eV_per_atom": -0.396, "structure_is_from": "OQMD"}, {"formula": "YRu2", "space_group": "P6_3/mmc", "share_of_atoms": 0.2, "formation_energy_eV_per_atom": -0.314, "structure_is_from": "the Materials Project"}, {"formula": "Y2RuZn4", "space_group": "P4/nmm", "share_of_atoms": 0.078, "formation_energy_eV_per_atom": -0.427, "structure_is_by_analogy": true}], "energy_above_that_mixture_meV_per_atom": 12}, "structure": {"cell": {"a": 4.127, "b": 8.205, "c": 5.827}, "sites": [["Y", "4d", 0, 0.2927, 0], ["Ru", "2a", 0, 0, 0.275], ["Rh", "2a", 0, 0, 0.7301], ["Zn", "2b", 0, 0.5, 0.5085]], "relaxed_in": "r²SCAN", "before_relaxation": {"source": "a calculated one from the Open Quantum Materials Database", "space_group": "Imm2", "cell": {"a": 4.16, "b": 8.261, "c": 5.853}, "sites": [["Y", "4d", 0, 0.2926, 0], ["Ru", "2a", 0, 0, 0.2756], ["Rh", "2a", 0, 0, 0.7282], ["Zn", "2b", 0, 0.5, 0.5081]]}}, "notes_on_the_results": {"notes": ["No lower state came from starting with parallel or opposed spins."]}, "run_times": {"relaxation_and_ground_state": ["The learned potential PET-MAD, first guess at the structure, which DFT may not use (5 atoms): 26 s on 4 vCPUs (AMD EPYC).", "r²SCAN single point, 8 runs: from 8 s (5 atoms, 384 k-points, light settings) to 44 s (10 atoms, 180 k-points, spin-polarised, light settings) on 4 vCPUs (AMD EPYC), summing to 2.5 min.", "r²SCAN single point, 3 runs (10 atoms, spin-polarised, light settings): from 17 s (180 k-points) to 21 s (192 k-points) on 16 vCPUs (AMD EPYC), summing to 57 s.", "r²SCAN relaxation (5 atoms, 576 k-points, 6 steps): 11 s on 16 vCPUs (AMD EPYC).", "r²SCAN single point with band energies (5 atoms, 576 k-points, bands at 331 k-points): 31 s on 4 vCPUs (AMD EPYC).", "Together these used 32 vCPU-minutes."]}}